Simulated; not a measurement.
{"formula": "BaSr2In6O12", "space_group": "P-6", "property": "Bader charges", "method": {"name": "r²SCAN, with Bader's analysis of the density", "program": "our DFT code", "known_error": "In our tests on over 100 crystals, our DFT code's and VASP's mean charges of an element differed by 0.01 e in the median, and by about 0.3 e at most, in perchlorates, where our DFT code's match a calculation with all the electrons."}, "notes": ["A Bader charge is not an oxidation state: in a salt it's usually smaller, and in an alloy it also counts how the atoms share the space.", "Our own script averages the atoms' charges, and gives any maximum of the density on a bond between two like atoms of a non-metal or metalloid to those atoms.", "The remaining notes are on the crystal's structure and ground state.", "The gap in r²SCAN is typically 20 to 30% too narrow, by our tests."], "values": {"mean_charges_e": {"Ba": 1.56, "Sr": 1.58, "In": 1.91, "O": -1.35}, "mean_basin_volumes_Å3": {"Ba": 22.6, "Sr": 15.2, "In": 12.0, "O": 13.5}}, "structure": {"cell": {"a": 9.996, "c": 3.313}, "sites": [["Ba", "1a", 0, 0, 0], ["Sr", "1c", "1/3", "2/3", 0], ["Sr", "1f", "2/3", "1/3", 0.5], ["In", "3j", 0.0016, 0.3506, 0], ["In", "3k", 0.3494, 0.3487, 0.5], ["O", "3j", 0.115, 0.8035, 0], ["O", "3j", 0.5223, 0.3969, 0], ["O", "3k", 0.1215, 0.52, 0.5], ["O", "3k", 0.2873, 0.104, 0.5]], "relaxed_in": "r²SCAN", "starting_structure": "a calculated one from the Alexandria database"}, "ground_state": {"method": "r²SCAN", "program": "our DFT code", "energy_above_hull_meV_per_atom": 18, "magnetic_order": "none"}, "run_times": {"this_property": ["Our DFT code, r²SCAN single point with Bader charges (21 atoms, 176 k-points): 41 s on 4 vCPUs (AMD EPYC)."]}}